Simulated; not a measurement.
{"formula": "Ba2ZnBi2", "space_group": "Cmc2_1", "property": "effective masses", "method": {"name": "r²SCAN+rVV10 without spin–orbit coupling or phonons, as the bare bands' conductivity masses, averaged over each edge's carriers at 300 K", "program": "The DFT code and BoltzTraP2 26.3.1", "known_error": "In our tests on two lead chalcogenides, of whose gaps spin–orbit coupling takes much, masses without it were about four times the measured ones or more."}, "notes": ["A carrier's mass is the harmonic mean over directions.", "The distance to the next band is the least at one k-point, among the states within 0.1 eV of the edge.", "A density-of-states mass gives the effective density of states at 300 K, and can lie under the conductivity mass where a band isn't parabolic.", "The remaining notes are on the crystal's structure and ground state.", "Without spin–orbit coupling, the gap in r²SCAN+rVV10 of a compound of Pb, Bi or Po can be far wider than the real one, as it is in PbTe and Bi₂Te₃.", "With spin–orbit coupling a gap in r²SCAN+rVV10 is usually too narrow, so it needn't be nearer the real one than the gap without."], "caution": "Some of these results are doubtful; see the notes after them.", "values": {"electron_mass_mₑ": 0.11, "electron_masses_by_direction_mₑ": {"along b": 0.084, "along a": 0.12, "along c": 0.12}, "electron_density_of_states_mass_mₑ": 0.087, "effective_density_of_conduction_states_at_300_K_per_cm3": 6.4e+17, "conduction_bottom_at": "Γ", "distance_to_the_next_conduction_band_eV": 0.79, "hole_mass_mₑ": 0.24, "hole_masses_by_direction_mₑ": {"along a": 0.11, "along b": 0.53, "along c": 0.8}, "hole_density_of_states_mass_mₑ": 0.32, "effective_density_of_valence_states_at_300_K_per_cm3": 4.6e+18, "valence_top_at": "Γ", "distance_to_the_next_valence_band_eV": 0.11}, "structure": {"cell": {"a": 4.893, "b": 18.263, "c": 8.443}, "sites": [["Ba", "4a", 0, 0.0291, 0], ["Ba", "4a", 0, 0.2103, 0.3168], ["Zn", "4a", 0, 0.4143, 0.1463], ["Bi", "4a", 0, 0.1619, 0.7154], ["Bi", "4a", 0, 0.4344, 0.7917]], "relaxed_in": "r²SCAN+rVV10", "starting_structure": "a calculated one from the Open Quantum Materials Database"}, "ground_state": {"method": "r²SCAN+rVV10", "program": "dft", "energy_above_hull_meV_per_atom": 55, "magnetic_order": "none"}, "notes_on_the_results": {"notes": ["Spin–orbit coupling, which is left out, takes much of HSE06's gap, so the real masses may be far from these, and even several times lighter.", "With spin–orbit coupling HSE06 leaves little or no gap, so the real crystal may be a semimetal without these band edges.", "The remaining notes are on the crystal's structure and ground state.", "The crystal lies 55 meV per atom above another structure of this formula, a measured one (COD 4315627) in space group Ibam."]}, "run_times": {"this_property": ["r²SCAN+rVV10 single point with band energies, 6 runs (10 atoms, 60 k-points): from 9 s (bands at 37 k-points) to 31 s (bands at 320 k-points) on 16 vCPUs (AMD EPYC), summing to 1.9 min.", "BoltzTraP2, band interpolation and Boltzmann transport (10 atoms, 5 bands, 356 irreducible k-points): 9 s on 4 vCPUs (AMD EPYC).", "Together these used 30 vCPU-minutes."]}}